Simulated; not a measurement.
{"material": "ScCu₂Ga on Ga₂AsSb(001)", "family": "metallic compounds on III–V and II–VI semiconductors", "design": {"semiconductor": "Ga2AsSb", "face": "(001)", "contact": "ScCu2Ga"}, "name": "ScCu₂Ga on Ga₂AsSb(001)", "semiconductor": "Ga2AsSb", "semiconductor_face": "(001)", "contact": "ScCu2Ga", "contact_structure": "relaxed from COD 1524876", "contact_space_group": "Fm-3m", "spin": "none, so any magnetic order is left out", "terminating_element": null, "segregated_element": null, "method": "Periodic cells of alternating semiconductor and contact, each with two interfaces and its own orientation of the contact, which takes the strain. The learned potential PET-MAD chose each cell's endings and arrangement. Our DFT code then relaxed all but the semiconductor's middle in r²SCAN (PAW, 480 eV). A barrier joins r²SCAN's Fermi level to the bulk's HSE06 band edges through the electrostatic potential in that middle, with spin–orbit coupling in the valence edge. It and the interface energy are means of the cell's two interfaces. The interface energy is against the bulk semiconductor and the strained contact, whose strain energy is the learned potential's, at the chemical potentials given, which are in the middle of any range that is left free, and against the pure element for any added atoms. That with no reservoir has each cell at the potentials that favour it least, of those that the two crystals allow with the difference between the two mixed elements held as given. A relaxation has settled once its forces are under 0.12 eV/Å and the next step promises under 0.03 eV, or once they are under 0.35 eV/Å and two steps have gained under 0.03 eV.", "check_against_measurements": {"summary": "This method failed its comparison with measurements on such contacts. Against 47 published barriers of cleanly laid contacts on III–V crystals, nearly all pure metals and two on an antimony-covered face, it was 0.30 eV off (root mean square), and 0.19 eV too low on average. The difference between two contacts on one crystal was 0.22 eV off, which is worse than the 0.17 eV of predicting none, though the difference between two semiconductors under one metal did beat that. These compounds, the ordered alloys and interface energies are unchecked. So these values are this method's, and aren't known to be a real contact's.", "properties": {}}, "notes": ["arsenic's chemical potential is against its layers as r²SCAN relaxed them, which lie much further apart than in grey arsenic", "every interface is clean and at 0 K; the search lets the outer 3 to 4 Å of each crystal mix, which for a reactive metal can take up most or all of the contact, as that may be only 11 Å thick", "the search is short and can miss the lowest arrangement, and the barriers have no image lowering or band bending", "the k-mesh is shifted to leave out the zone's centre, so states at a band's very edge aren't sampled; a negative barrier means that the Fermi level lies in the band, and its size is rough", "VASP supplied the band edges' small steps from the k-mesh to the true extrema, and the spin–orbit shift", "the two mixed elements' chemical potentials differ as the energies of formation of GaAs and GaSb do, or as nearly as the contact allows", "Ga₂AsSb is an ordered crystal, which stands for the alloy with equal parts", "a parent compound's calculated gap is 0.2 to 0.4 eV too narrow, so this crystal's is probably narrower than the real alloy's"], "caution": "Some of these results are doubtful; see the notes after them.", "electron_barrier_eV": -0.07, "hole_barrier_eV": 0.49, "hse06_band_gap_eV": 0.41, "interface_energy_J_per_m2": 0.04, "interface_energy_with_no_reservoir_J_per_m2": 0.63, "values_are": "means over the cells", "cells_without_a_result": 0, "barrier_standard_error_eV": 0.1, "barrier_standard_error_is": "from the 0.14 eV by which such a contact's cells usually scatter", "chemical_potentials_against_the_elements_eV": {"Ga": -0.2, "As": -0.63, "Sb": -0.2, "Sc": -0.72, "Cu": -0.36}, "cells": [{"contact_face": "(100)", "contact_strains_percent": [-3.7, -3.7], "area_angstrom2": 69.7, "formula": "As16Cu32Ga48Sb16Sc21", "electron_barrier_eV": 0.01, "hole_barrier_eV": 0.41, "interface_energy_J_per_m2": 0.03, "rough_electron_barriers_at_the_semiconductors_upper_and_lower_faces_from_the_field_in_its_middle_eV": [-0.12, 0.13], "k_mesh": [4, 4, 1], "largest_force_eV_per_angstrom": 0.082, "relaxation_settled": true, "thickest_mixed_layer_angstrom": 0.0, "contact_atoms": 73, "contact_atoms_over_3.6_angstrom_from_the_semiconductors": 56, "structure_from_the_learned_potential": {"lattice_angstrom": [[8.351, 0.0, 0.0], [0.0, 8.351, 0.0], [3.587, 2.903, 38.266]], "species": ["Ga", "Ga", "Sc", "Sc", "Sc", "Sc", "Ga", "Ga", "Cu", "Cu", "Cu", "Cu", "Cu", "Cu", "Cu", "Cu", "Ga", "Ga", "Ga", "Ga", "Sc", "Sc", "Sc", "Sc", "Sb", "Sb", "Sb", "Sb", "Ga", "Ga", "Ga", "Ga", "As", "As", "As", "As", "Ga", "Ga", "Ga", "Ga", "Sb", "Sb", "Sb", "Sb", "Ga", "Ga", "Ga", "Ga", "As", "As", "As", "As", "Ga", "Ga", "Ga", "Ga", "Sb", "Sb", "Sb", "Sb", "Ga", "Ga", "Ga", "Ga", "As", "As", "As", "As", "Ga", "Ga", "Ga", "Ga", "Sb", "Sb", "Sb", "Sb", "Ga", "Ga", "Ga", "Ga", "As", "As", "As", "As", "Sc", "Sc", "Sc", "Sc", "Ga", "Ga", "Ga", "Ga", "Sc", "Cu", "Cu", "Cu", "Cu", "Cu", "Cu", "Cu", "Cu", "Sc", "Sc", "Sc", "Sc", "Ga", "Ga", "Ga", "Ga", "Cu", "Cu", "Cu", "Cu", "Cu", "Cu", "Cu", "Cu", "Sc", "Ga", "Sc", "Ga", "Sc", "Ga", "Sc", "Ga", "Cu", "Cu", "Cu", "Cu", "Cu", "Cu", "Cu", "Cu"], "cartesian_positions_angstrom": [[2.099, 3.352, -15.836], [6.254, 7.528, -15.834], [4.164, 1.25, -15.762], [4.181, 5.435, -15.759], [-0.008, 1.256, -15.745], [0.022, 5.443, -15.746], [6.276, 3.353, -15.64], [2.08, 7.53, -15.671], [4.264, 7.468, -14.085], [4.085, 3.29, -14.092], [2.132, 5.279, -14.053], [0.186, 3.306, -14.074], [6.222, 1.107, -14.06], [6.291, 5.56, -14.06], [2.065, 1.38, -14.057], [8.162, 7.483, -14.066], [-0.038, 1.195, -12.773], [0.037, 5.368, -12.774], [4.236, 5.352, -12.765], [4.118, 1.177, -12.763], [2.026, 7.44, -12.321], [6.322, 3.263, -12.321], [6.174, 7.457, -12.061], [2.178, 3.277, -12.065], [3.87, 6.326, -10.284], [8.178, 6.303, -10.27], [4.482, 2.15, -10.284], [0.174, 2.125, -10.269], [4.068, 4.252, -8.67], [4.291, 0.076, -8.671], [8.259, 4.234, -8.66], [0.099, 0.059, -8.658], [6.345, 8.34, -7.277], [6.182, 4.179, -7.294], [2.175, 0.002, -7.294], [2.011, 4.165, -7.278], [6.264, 6.256, -5.903], [6.26, 2.089, -5.911], [2.091, 6.263, -5.91], [2.087, 2.081, -5.904], [8.351, 6.264, -4.326], [0.0, 2.088, -4.326], [4.176, 6.264, -4.326], [4.176, 2.088, -4.326], [0.0, 0.0, -2.748], [0.0, 4.176, -2.748], [4.176, 0.0, -2.748], [4.176, 4.176, -2.748], [6.264, 8.351, -1.374], [6.264, 4.176, -1.374], [2.088, 0.0, -1.374], [2.088, 4.176, -1.374], [6.264, 6.264, 0.0], [6.264, 2.088, 0.0], [2.088, 6.264, 0.0], [2.088, 2.088, 0.0], [8.351, 6.264, 1.579], [0.0, 2.088, 1.579], [4.176, 6.264, 1.579], [4.176, 2.088, 1.579], [0.0, 0.0, 3.158], [0.0, 4.176, 3.158], [4.176, 0.0, 3.158], [4.176, 4.176, 3.158], [6.264, 8.351, 4.531], [6.264, 4.176, 4.531], [2.088, 0.0, 4.531], [2.088, 4.176, 4.531], [6.286, 6.265, 5.875], [6.271, 2.09, 5.92], [2.052, 6.265, 5.899], [2.082, 2.09, 5.904], [4.189, 6.255, 7.441], [8.327, 6.254, 7.525], [4.173, 2.083, 7.511], [0.015, 2.08, 7.514], [4.166, 8.263, 9.062], [4.169, 4.253, 9.068], [8.327, 8.321, 9.107], [8.33, 4.189, 9.11], [2.117, 0.017, 10.584], [2.121, 4.148, 10.593], [6.319, 4.008, 10.678], [6.318, 0.16, 10.675], [3.986, 2.079, 10.788], [0.21, 2.078, 11.083], [5.731, 6.26, 12.107], [1.574, 6.26, 12.263], [3.715, 0.059, 12.948], [3.719, 4.101, 12.948], [7.771, 8.342, 12.992], [7.772, 4.169, 12.994], [5.774, 2.08, 13.346], [8.62, 2.08, 13.933], [2.832, 2.081, 13.958], [3.536, 6.256, 14.153], [7.927, 6.256, 14.215], [5.725, 4.835, 14.322], [5.725, 7.68, 14.323], [1.562, 8.219, 14.322], [1.563, 4.296, 14.316], [7.712, 4.062, 15.952], [7.71, 0.098, 15.954], [3.662, 4.086, 15.945], [3.665, 0.074, 15.946], [1.508, 6.256, 15.985], [1.502, 2.079, 16.15], [5.669, 2.08, 16.239], [5.669, 6.255, 16.299], [1.518, -0.046, 17.585], [7.76, 2.082, 17.714], [1.514, 4.206, 17.587], [7.811, 6.255, 17.606], [5.683, -0.009, 17.708], [3.578, 2.081, 17.692], [5.682, 4.17, 17.706], [3.536, 6.257, 17.617], [5.678, 6.256, 19.31], [3.577, -0.02, 19.287], [5.67, 2.082, 19.292], [3.572, 4.18, 19.286], [1.499, 6.258, 19.27], [7.786, -0.022, 19.283], [1.501, 2.08, 19.278], [7.78, 4.179, 19.284], [7.815, 6.248, 20.914], [5.683, 0.023, 20.897], [7.744, 2.07, 20.886], [5.661, 4.145, 20.903], [3.541, 6.251, 20.917], [1.515, -0.042, 20.919], [3.596, 2.076, 20.894], [1.497, 4.21, 20.912]]}, "structure_relaxed_in_r2scan": {"lattice_angstrom": [[8.351, 0.0, 0.0], [0.0, 8.351, 0.0], [3.645, 2.96, 38.353]], "species": ["Ga", "Ga", "Sc", "Sc", "Sc", "Sc", "Ga", "Ga", "Cu", "Cu", "Cu", "Cu", "Cu", "Cu", "Cu", "Cu", "Ga", "Ga", "Ga", "Ga", "Sc", "Sc", "Sc", "Sc", "Sb", "Sb", "Sb", "Sb", "Ga", "Ga", "Ga", "Ga", "As", "As", "As", "As", "Ga", "Ga", "Ga", "Ga", "Sb", "Sb", "Sb", "Sb", "Ga", "Ga", "Ga", "Ga", "As", "As", "As", "As", "Ga", "Ga", "Ga", "Ga", "Sb", "Sb", "Sb", "Sb", "Ga", "Ga", "Ga", "Ga", "As", "As", "As", "As", "Ga", "Ga", "Ga", "Ga", "Sb", "Sb", "Sb", "Sb", "Ga", "Ga", "Ga", "Ga", "As", "As", "As", "As", "Sc", "Sc", "Sc", "Sc", "Ga", "Ga", "Ga", "Ga", "Sc", "Cu", "Cu", "Cu", "Cu", "Cu", "Cu", "Cu", "Cu", "Sc", "Sc", "Sc", "Sc", "Ga", "Ga", "Ga", "Ga", "Cu", "Cu", "Cu", "Cu", "Cu", "Cu", "Cu", "Cu", "Sc", "Ga", "Sc", "Ga", "Sc", "Ga", "Sc", "Ga", "Cu", "Cu", "Cu", "Cu", "Cu", "Cu", "Cu", "Cu"], "cartesian_positions_angstrom": [[2.093, 3.291, -15.825], [6.264, 7.468, -15.82], [4.168, 1.182, -15.814], [4.175, 5.37, -15.81], [0.006, 1.184, -15.808], [0.01, 5.37, -15.803], [6.269, 3.291, -15.74], [2.089, 7.465, -15.743], [4.219, 7.388, -14.137], [4.129, 3.211, -14.152], [2.102, 5.314, -14.106], [0.072, 3.212, -14.15], [6.253, 1.13, -14.122], [6.274, 5.442, -14.121], [2.08, 1.25, -14.114], [8.294, 7.388, -14.138], [-0.007, 1.098, -12.807], [0.005, 5.27, -12.807], [4.206, 5.269, -12.808], [4.154, 1.099, -12.809], [2.069, 7.37, -12.295], [6.284, 3.192, -12.312], [6.248, 7.377, -12.226], [2.107, 3.199, -12.232], [4.103, 6.318, -10.327], [8.305, 6.321, -10.326], [4.258, 2.147, -10.327], [0.044, 2.149, -10.326], [4.159, 4.261, -8.69], [4.196, 0.089, -8.694], [8.334, 4.263, -8.691], [0.02, 0.09, -8.694], [6.278, 8.362, -7.297], [6.251, 4.189, -7.292], [2.103, 0.015, -7.297], [2.075, 4.187, -7.293], [6.264, 6.275, -5.914], [6.263, 2.097, -5.915], [2.089, 6.275, -5.916], [2.088, 2.099, -5.914], [8.351, 6.264, -4.326], [0.0, 2.088, -4.326], [4.176, 6.264, -4.326], [4.176, 2.088, -4.326], [0.0, 0.0, -2.748], [0.0, 4.176, -2.748], [4.176, 0.0, -2.748], [4.176, 4.176, -2.748], [6.264, 8.351, -1.374], [6.264, 4.176, -1.374], [2.088, 0.0, -1.374], [2.088, 4.176, -1.374], [6.264, 6.264, 0.0], [6.264, 2.088, 0.0], [2.088, 6.264, 0.0], [2.088, 2.088, 0.0], [8.351, 6.264, 1.579], [0.0, 2.088, 1.579], [4.176, 6.264, 1.579], [4.176, 2.088, 1.579], [0.0, 0.0, 3.158], [0.0, 4.176, 3.158], [4.176, 0.0, 3.158], [4.176, 4.176, 3.158], [6.264, 8.351, 4.531], [6.264, 4.176, 4.531], [2.088, 0.0, 4.531], [2.088, 4.176, 4.531], [6.297, 6.264, 5.897], [6.251, 2.087, 5.918], [2.043, 6.264, 5.934], [2.058, 2.088, 5.895], [4.193, 6.263, 7.463], [8.312, 6.266, 7.583], [4.136, 2.085, 7.48], [-0.012, 2.087, 7.491], [4.174, 8.285, 9.066], [4.174, 4.238, 9.06], [8.243, 8.369, 9.146], [8.242, 4.16, 9.139], [2.099, -0.002, 10.615], [2.1, 4.176, 10.601], [6.234, 3.984, 10.82], [6.232, 0.189, 10.823], [3.923, 2.085, 10.788], [0.34, 2.092, 11.182], [5.91, 6.257, 12.348], [1.632, 6.255, 12.36], [3.789, 0.038, 13.022], [3.788, 4.118, 13.018], [7.865, 8.33, 13.059], [7.863, 4.184, 13.057], [5.853, 2.078, 13.173], [8.675, 2.082, 14.0], [2.893, 2.08, 13.96], [3.705, 6.254, 14.217], [7.944, 6.257, 14.336], [5.807, 4.589, 14.416], [5.81, 7.917, 14.415], [1.631, 8.24, 14.336], [1.631, 4.266, 14.337], [7.83, 4.069, 15.998], [7.831, 0.097, 15.997], [3.695, 4.09, 15.963], [3.697, 0.076, 15.959], [1.589, 6.258, 16.008], [1.582, 2.084, 16.205], [5.749, 2.086, 16.163], [5.74, 6.258, 16.228], [1.599, -0.05, 17.646], [7.825, 2.079, 17.728], [1.598, 4.223, 17.646], [7.878, 6.254, 17.636], [5.751, -0.019, 17.686], [3.654, 2.08, 17.689], [5.752, 4.194, 17.689], [3.604, 6.255, 17.639], [5.737, 6.263, 19.315], [3.646, -0.023, 19.306], [5.73, 2.085, 19.289], [3.643, 4.176, 19.307], [1.561, 6.26, 19.324], [7.838, -0.025, 19.298], [1.569, 2.084, 19.298], [7.839, 4.177, 19.302], [7.84, 6.23, 20.941], [5.734, 0.022, 20.924], [7.811, 2.051, 20.902], [5.732, 4.165, 20.92], [3.634, 6.232, 20.942], [1.563, -0.004, 20.948], [3.658, 2.053, 20.915], [1.56, 4.192, 20.948]]}}, {"contact_face": "(100)", "contact_strains_percent": [-3.7, -3.7], "area_angstrom2": 87.2, "formula": "As20Cu40Ga61Sb20Sc28", "electron_barrier_eV": -0.15, "hole_barrier_eV": 0.57, "interface_energy_J_per_m2": 0.05, "rough_electron_barriers_at_the_semiconductors_upper_and_lower_faces_from_the_field_in_its_middle_eV": [-0.09, -0.22], "k_mesh": [4, 4, 1], "largest_force_eV_per_angstrom": 0.066, "relaxation_settled": true, "thickest_mixed_layer_angstrom": 0.5, "contact_atoms": 93, "contact_atoms_over_3.6_angstrom_from_the_semiconductors": 69, "structure_from_the_learned_potential": {"lattice_angstrom": [[4.176, 8.351, 0.0], [-8.351, 4.176, 0.0], [-1.121, -0.725, 38.684]], "species": ["Ga", "Ga", "Ga", "Ga", "Sc", "Sc", "Sc", "Sc", "Sc", "Ga", "Cu", "Cu", "Cu", "Cu", "Cu", "Cu", "Cu", "Cu", "Cu", "Cu", "Ga", "Ga", "Ga", "Sc", "Sc", "Ga", "Ga", "Sc", "Sc", "Sc", "Sb", "Sc", "Sb", "Sb", "Sc", "Sb", "Sb", "Ga", "Ga", "Ga", "Ga", "Ga", "As", "As", "As", "As", "As", "Ga", "Ga", "Ga", "Ga", "Ga", "Sb", "Sb", "Sb", "Sb", "Sb", "Ga", "Ga", "Ga", "Ga", "Ga", "As", "As", "As", "As", "As", "Ga", "Ga", "Ga", "Ga", "Ga", "Sb", "Sb", "Sb", "Sb", "Sb", "Ga", "Ga", "Ga", "Ga", "Ga", "As", "As", "As", "As", "As", "Ga", "Ga", "Ga", "Ga", "Ga", "Sb", "Sb", "Sb", "Sb", "Sb", "Ga", "Ga", "Ga", "Ga", "Ga", "As", "As", "Sc", "As", "Ga", "As", "Sc", "As", "Sc", "Sc", "Sc", "Ga", "Ga", "Ga", "Ga", "Ga", "Sc", "Cu", "Cu", "Cu", "Cu", "Cu", "Cu", "Cu", "Cu", "Cu", "Cu", "Sc", "Sc", "Sc", "Sc", "Sc", "Ga", "Ga", "Ga", "Ga", "Ga", "Cu", "Cu", "Cu", "Cu", "Cu", "Cu", "Cu", "Cu", "Cu", "Cu", "Sc", "Ga", "Sc", "Ga", "Sc", "Ga", "Sc", "Ga", "Sc", "Ga", "Cu", "Cu", "Cu", "Cu", "Cu", "Cu", "Cu", "Cu", "Cu", "Cu"], "cartesian_positions_angstrom": [[-7.12, 3.633, -16.274], [-1.178, 2.809, -16.18], [2.109, 5.288, -16.238], [-0.391, 8.67, -16.181], [-0.792, 5.698, -16.234], [2.538, 8.201, -16.205], [-3.358, 9.028, -16.166], [-6.62, 6.556, -16.117], [-4.217, 3.286, -16.184], [-3.75, 6.134, -16.122], [-1.991, 7.376, -14.616], [-2.835, 1.623, -14.668], [0.943, 6.81, -14.551], [0.032, 1.083, -14.484], [-4.536, 10.73, -14.443], [-1.815, 10.464, -14.516], [-2.386, 4.399, -14.533], [-5.174, 8.089, -14.364], [-5.728, 4.742, -14.382], [0.465, 4.078, -14.4], [2.486, 8.245, -13.174], [-4.185, 3.274, -13.235], [-0.827, 5.718, -13.145], [-3.801, 6.186, -13.016], [-0.31, 8.686, -12.99], [-3.221, 8.995, -13.079], [-6.73, 6.576, -13.031], [2.134, 5.509, -12.452], [-1.418, 2.689, -12.655], [-7.16, 3.568, -12.453], [-4.143, 2.209, -10.639], [-2.17, 8.381, -10.401], [-0.042, 6.289, -10.527], [0.281, 2.011, -10.43], [2.1, 8.407, -10.366], [-4.25, 10.438, -10.213], [-4.301, 6.331, -10.26], [0.013, 4.161, -8.841], [-4.141, 4.193, -8.78], [-8.191, 4.213, -8.597], [-4.352, 8.318, -8.563], [-0.012, 8.454, -8.551], [-6.16, 4.156, -7.272], [1.98, 4.213, -7.257], [2.124, 8.397, -7.247], [-2.061, 4.141, -7.402], [-2.146, 8.335, -7.251], [-2.086, 10.449, -5.888], [-6.266, 6.266, -5.902], [2.081, 6.276, -5.888], [-2.087, 2.156, -5.905], [-2.082, 6.182, -5.931], [-4.176, 2.088, -4.326], [-4.176, 6.264, -4.326], [-4.176, 10.439, -4.326], [0.0, 2.088, -4.326], [0.0, 6.264, -4.326], [-4.176, 4.176, -2.748], [-4.176, 8.351, -2.748], [0.0, 0.0, -2.748], [0.0, 4.176, -2.748], [0.0, 8.351, -2.748], [-6.264, 4.176, -1.374], [2.088, 4.176, -1.374], [2.088, 8.351, -1.374], [-2.088, 4.176, -1.374], [-2.088, 8.351, -1.374], [-2.088, 10.439, 0.0], [-6.264, 6.264, 0.0], [2.088, 6.264, 0.0], [-2.088, 2.088, 0.0], [-2.088, 6.264, 0.0], [-4.176, 2.088, 1.579], [-4.176, 6.264, 1.579], [-4.176, 10.439, 1.579], [0.0, 2.088, 1.579], [0.0, 6.264, 1.579], [-4.176, 4.176, 3.158], [-4.176, 8.351, 3.158], [0.0, 0.0, 3.158], [0.0, 4.176, 3.158], [0.0, 8.351, 3.158], [-6.264, 4.176, 4.531], [2.088, 4.176, 4.531], [2.088, 8.351, 4.531], [-2.088, 4.176, 4.531], [-2.088, 8.351, 4.531], [-2.118, 10.462, 5.85], [-6.31, 6.252, 5.943], [2.074, 6.255, 5.932], [-2.105, 2.099, 5.806], [-2.086, 6.244, 5.984], [-4.172, 2.104, 7.387], [-0.115, 2.077, 7.447], [-4.143, 10.52, 7.492], [0.033, 6.048, 7.59], [-4.214, 6.196, 7.628], [-0.044, 8.382, 8.879], [-3.886, 8.445, 9.009], [3.984, 8.421, 9.145], [-3.974, 3.976, 9.164], [0.454, 3.734, 9.427], [-1.915, 8.316, 10.509], [1.823, 8.416, 10.553], [-0.129, 6.255, 10.629], [-1.896, 4.121, 10.598], [-7.225, 5.66, 10.766], [-5.342, 9.126, 10.857], [-3.876, 6.327, 11.032], [-5.397, 4.012, 11.168], [-3.915, 11.353, 11.7], [0.996, 3.928, 12.225], [-2.241, 2.03, 12.439], [-1.947, 5.006, 12.952], [1.362, 7.513, 12.944], [-1.102, 10.725, 13.044], [-4.416, 8.344, 13.03], [0.405, 1.471, 13.168], [-1.654, 7.93, 13.252], [-3.881, 6.128, 13.9], [-5.962, 4.533, 14.013], [0.075, 5.792, 13.987], [-3.246, 10.28, 14.124], [3.42, 8.037, 14.174], [2.556, 5.692, 14.291], [0.397, 9.346, 14.367], [-3.536, 3.653, 14.388], [-6.164, 7.069, 14.399], [-0.72, 3.325, 14.412], [-4.262, 8.306, 15.902], [-1.925, 5.207, 15.9], [1.37, 7.468, 15.953], [-1.217, 10.857, 15.97], [0.559, 1.482, 15.989], [0.993, 4.534, 16.018], [-2.336, 2.121, 16.062], [-4.839, 5.409, 16.153], [-1.427, 7.977, 16.151], [-4.103, 11.192, 16.3], [-2.757, 9.56, 17.719], [-6.504, 4.135, 17.712], [2.966, 8.762, 17.649], [-0.711, 3.368, 17.517], [-3.57, 3.749, 17.576], [-3.157, 6.706, 17.7], [-6.094, 7.126, 17.546], [2.611, 5.716, 17.626], [-0.229, 6.228, 17.674], [0.193, 9.234, 17.624], [-4.84, 5.428, 19.248], [-4.452, 8.323, 19.278], [0.964, 4.526, 19.271], [1.409, 7.503, 19.295], [-1.465, 7.928, 19.283], [-1.094, 10.849, 19.294], [-4.061, 11.259, 19.262], [0.558, 1.665, 19.184], [-2.349, 2.109, 19.274], [-1.927, 4.99, 19.265], [-6.552, 4.224, 20.832], [-6.126, 7.036, 20.878], [-0.65, 3.258, 20.897], [-0.252, 6.241, 20.876], [-3.188, 6.679, 20.884], [-2.791, 9.566, 20.883], [2.648, 5.789, 20.863], [3.103, 8.807, 20.894], [0.159, 9.222, 20.942], [-3.628, 3.753, 20.891]]}, "structure_relaxed_in_r2scan": {"lattice_angstrom": [[4.176, 8.351, 0.0], [-8.351, 4.176, 0.0], [-1.133, -0.729, 38.708]], "species": ["Ga", "Ga", "Ga", "Ga", "Sc", "Sc", "Sc", "Sc", "Sc", "Ga", "Cu", "Cu", "Cu", "Cu", "Cu", "Cu", "Cu", "Cu", "Cu", "Cu", "Ga", "Ga", "Ga", "Sc", "Sc", "Ga", "Ga", "Sc", "Sc", "Sc", "Sb", "Sc", "Sb", "Sb", "Sc", "Sb", "Sb", "Ga", "Ga", "Ga", "Ga", "Ga", "As", "As", "As", "As", "As", "Ga", "Ga", "Ga", "Ga", "Ga", "Sb", "Sb", "Sb", "Sb", "Sb", "Ga", "Ga", "Ga", "Ga", "Ga", "As", "As", "As", "As", "As", "Ga", "Ga", "Ga", "Ga", "Ga", "Sb", "Sb", "Sb", "Sb", "Sb", "Ga", "Ga", "Ga", "Ga", "Ga", "As", "As", "As", "As", "As", "Ga", "Ga", "Ga", "Ga", "Ga", "Sb", "Sb", "Sb", "Sb", "Sb", "Ga", "Ga", "Ga", "Ga", "Ga", "As", "As", "Sc", "As", "Ga", "As", "Sc", "As", "Sc", "Sc", "Sc", "Ga", "Ga", "Ga", "Ga", "Ga", "Sc", "Cu", "Cu", "Cu", "Cu", "Cu", "Cu", "Cu", "Cu", "Cu", "Cu", "Sc", "Sc", "Sc", "Sc", "Sc", "Ga", "Ga", "Ga", "Ga", "Ga", "Cu", "Cu", "Cu", "Cu", "Cu", "Cu", "Cu", "Cu", "Cu", "Cu", "Sc", "Ga", "Sc", "Ga", "Sc", "Ga", "Sc", "Ga", "Sc", "Ga", "Cu", "Cu", "Cu", "Cu", "Cu", "Cu", "Cu", "Cu", "Cu", "Cu"], "cartesian_positions_angstrom": [[-7.101, 3.629, -16.282], [-1.178, 2.798, -16.198], [2.137, 5.278, -16.246], [-0.38, 8.654, -16.195], [-0.781, 5.684, -16.223], [2.561, 8.194, -16.217], [-3.34, 9.041, -16.175], [-6.615, 6.546, -16.135], [-4.199, 3.26, -16.194], [-3.738, 6.13, -16.135], [-1.995, 7.37, -14.635], [-2.838, 1.603, -14.686], [0.959, 6.817, -14.588], [0.074, 1.045, -14.499], [-4.527, 10.71, -14.448], [-1.791, 10.453, -14.532], [-2.388, 4.372, -14.542], [-5.129, 8.061, -14.375], [-5.671, 4.748, -14.403], [0.489, 4.051, -14.428], [2.511, 8.24, -13.184], [-4.166, 3.256, -13.253], [-0.809, 5.683, -13.21], [-3.755, 6.173, -12.971], [-0.303, 8.646, -12.984], [-3.195, 8.99, -13.064], [-6.7, 6.558, -13.066], [2.125, 5.487, -12.494], [-1.388, 2.677, -12.687], [-7.12, 3.552, -12.487], [-4.13, 2.259, -10.701], [-2.082, 8.454, -10.326], [-0.088, 6.3, -10.64], [0.255, 1.977, -10.422], [2.037, 8.415, -10.386], [-4.277, 10.436, -10.257], [-4.256, 6.374, -10.215], [-0.026, 4.166, -8.884], [-4.134, 4.199, -8.792], [-8.21, 4.177, -8.596], [-4.377, 8.352, -8.538], [-0.014, 8.495, -8.484], [-6.162, 4.154, -7.278], [1.938, 4.222, -7.258], [2.133, 8.391, -7.207], [-2.07, 4.146, -7.387], [-2.193, 8.346, -7.215], [-2.09, 10.456, -5.884], [-6.268, 6.268, -5.916], [2.081, 6.273, -5.881], [-2.084, 2.156, -5.901], [-2.09, 6.187, -5.93], [-4.176, 2.088, -4.326], [-4.176, 6.264, -4.326], [-4.176, 10.439, -4.326], [0.0, 2.088, -4.326], [0.0, 6.264, -4.326], [-4.176, 4.176, -2.748], [-4.176, 8.351, -2.748], [0.0, 0.0, -2.748], [0.0, 4.176, -2.748], [0.0, 8.351, -2.748], [-6.264, 4.176, -1.374], [2.088, 4.176, -1.374], [2.088, 8.351, -1.374], [-2.088, 4.176, -1.374], [-2.088, 8.351, -1.374], [-2.088, 10.439, 0.0], [-6.264, 6.264, 0.0], [2.088, 6.264, 0.0], [-2.088, 2.088, 0.0], [-2.088, 6.264, 0.0], [-4.176, 2.088, 1.579], [-4.176, 6.264, 1.579], [-4.176, 10.439, 1.579], [0.0, 2.088, 1.579], [0.0, 6.264, 1.579], [-4.176, 4.176, 3.158], [-4.176, 8.351, 3.158], [0.0, 0.0, 3.158], [0.0, 4.176, 3.158], [0.0, 8.351, 3.158], [-6.264, 4.176, 4.531], [2.088, 4.176, 4.531], [2.088, 8.351, 4.531], [-2.088, 4.176, 4.531], [-2.088, 8.351, 4.531], [-2.118, 10.462, 5.866], [-6.296, 6.247, 5.947], [2.077, 6.258, 5.936], [-2.08, 2.103, 5.829], [-2.087, 6.245, 5.98], [-4.163, 2.097, 7.39], [-0.081, 2.083, 7.472], [-4.148, 10.536, 7.492], [0.022, 6.067, 7.549], [-4.203, 6.207, 7.599], [-0.035, 8.367, 8.875], [-3.908, 8.45, 9.0], [3.957, 8.415, 9.165], [-4.003, 3.989, 9.158], [0.459, 3.836, 9.376], [-1.93, 8.352, 10.488], [1.82, 8.393, 10.54], [-0.17, 6.277, 10.684], [-1.895, 4.077, 10.568], [-7.193, 5.651, 10.766], [-5.332, 9.137, 10.872], [-3.839, 6.306, 11.038], [-5.388, 4.021, 11.197], [-3.846, 11.333, 11.726], [0.992, 3.928, 12.195], [-2.239, 2.024, 12.422], [-1.939, 5.017, 12.905], [1.354, 7.531, 12.916], [-1.094, 10.738, 13.045], [-4.401, 8.317, 13.009], [0.396, 1.486, 13.16], [-1.679, 7.935, 13.226], [-3.908, 6.083, 13.892], [-6.1, 4.434, 14.15], [0.082, 5.778, 13.933], [-3.233, 10.267, 14.132], [3.448, 8.019, 14.15], [2.543, 5.68, 14.214], [0.41, 9.36, 14.337], [-3.533, 3.646, 14.37], [-6.163, 7.052, 14.38], [-0.72, 3.342, 14.388], [-4.275, 8.306, 15.878], [-1.918, 5.203, 15.86], [1.382, 7.466, 15.912], [-1.17, 10.821, 15.996], [0.524, 1.522, 15.982], [0.992, 4.552, 16.022], [-2.345, 2.111, 16.082], [-4.844, 5.406, 16.139], [-1.431, 7.965, 16.122], [-4.076, 11.194, 16.292], [-2.766, 9.545, 17.72], [-6.5, 4.153, 17.688], [2.972, 8.731, 17.651], [-0.724, 3.396, 17.514], [-3.543, 3.781, 17.582], [-3.167, 6.686, 17.688], [-6.103, 7.125, 17.533], [2.628, 5.729, 17.631], [-0.231, 6.223, 17.668], [0.203, 9.178, 17.639], [-4.846, 5.434, 19.254], [-4.454, 8.314, 19.285], [0.966, 4.525, 19.264], [1.415, 7.49, 19.31], [-1.478, 7.915, 19.279], [-1.081, 10.837, 19.274], [-4.037, 11.257, 19.266], [0.56, 1.666, 19.194], [-2.347, 2.096, 19.263], [-1.926, 4.986, 19.291], [-6.535, 4.213, 20.837], [-6.124, 7.044, 20.896], [-0.654, 3.251, 20.903], [-0.256, 6.235, 20.891], [-3.177, 6.668, 20.903], [-2.785, 9.559, 20.883], [2.663, 5.785, 20.856], [3.091, 8.794, 20.889], [0.159, 9.204, 20.945], [-3.634, 3.74, 20.893]]}}], "notes_on_the_results": {"notes": ["at electron barriers under 0.19 eV the Fermi level is inside r²SCAN's own conduction band, whose electrons may hold the barrier up", "the search could add or remove atoms at the chemical potentials given, as if from a reservoir, and the interface energy includes what that gained; had the two crystals been their only source, with pure elements left over or the alloy's proportions shifted, the same cells would give 0.63 J/m², or less if those elements reacted in turn", "along (001) this ordered alloy is a stack of pure planes, and the search tried only three of each face's four endings, so which parent compound's layer meets the contact, and a surplus of up to a plane, may come from that limit or from only a slight preference"]}, "run_times": ["structure search with the learned potential PET-MAD, 2 runs (133 to 169 atoms): 456 to 561 s each on 16 vCPUs (Intel Xeon).", "r²SCAN relaxation in our DFT code, 2 runs (133 to 169 atoms): 342 to 360 s each on 16 vCPUs (AMD EPYC, Intel Xeon).", "r²SCAN single point in our DFT code (133 atoms): 1,071 s on 16 vCPUs (AMD EPYC).", "r²SCAN single point in our DFT code (169 atoms): 358 s on 60 vCPUs (Intel Xeon)."]}